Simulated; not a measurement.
{"formula": "RbGaCr2O8", "space_group": "C2/m", "property": "point defect", "of": {"defect": "Mg on Ga's site"}, "method": {"name": "HSE06 supercell at one k-point, with the atoms held where r²SCAN left them after a search in PBEsol, and corrected for its size", "program": "VASP 6.6.1, with our DFT code for the band gap and the permittivities, and pydefect 0.10.1 for the correction", "known_error": "Only two deep acceptors' levels were checked, which were 0.06 and 0.13 eV deeper than measured; it binds localised holes less deeply than our study in r²SCAN, by up to 2 eV in the widest gaps."}, "notes": ["Charges from +1 to −1 were calculated, in a supercell of 48 atoms whose images lie 9.7 Å apart. There, at one mean-value k-point, away from Γ, VASP relaxed ten defect structures with PBEsol, and then, with r²SCAN, the best at each charge that the defect held. A relaxation stops, often at its first step in the second functional, once it is predicted to gain under 4 meV more in the first or 8 meV in the second, and that gain is counted. One that runs out of steps may have up to 50 meV left. The size correction (after Kumagai and Oba) uses a static permittivity of 5.4 to 9.1 by axis.", "This Mg has no valence electron left to give once the defect's charge is −1, so at +1 the further holes are on the host's atoms. Only the nearest neighbours are listed, so longer bonds may be left out.", "In such a compound of Cr, HSE06's gap may be too wide as well as too narrow, and the levels' depths err with it.", "The remaining notes are on the crystal's structure and ground state.", "In a chromate or an alkali metal's vanadate, the gap in r²SCAN can be too wide, as four were by 15 to 23% in our tests."], "caution": "Some of these results are doubtful; see the notes after them.", "structure": {"cell": {"a": 8.59, "b": 5.442, "c": 8.035, "beta": 95.94}, "sites": [["Rb", "2a", 0, 0, 0], ["Ga", "2c", 0, 0, 0.5], ["Cr", "4i", 0.3771, 0, 0.695], ["O", "4i", 0.2278, 0, 0.5518], ["O", "4i", 0.3231, 0, 0.8794], ["O", "8j", 0.0159, 0.2491, 0.327]], "relaxed_in": "r²SCAN", "starting_structure": "a calculated one from the Materials Cloud three-dimensional crystals database, as copied in the data set Massive Atomic Diversity"}, "values": {"host_band_gap_eV": 3.76, "stable_charges": [1, -1], "further_charges_may_be_stable": true, "transition_levels": [{"charges": "+1/-1", "above_valence_band_eV": 0.67, "below_conduction_band_eV": 3.09}]}, "ground_state": {"method": "r²SCAN", "program": "our DFT code", "energy_above_hull_meV_per_atom": 0, "magnetic_order": "none"}, "notes_on_the_results": {"notes": ["VASP then ran HSE06 on three of the defect's structures and on the perfect cell, with the atoms held. Those are the states that were stable in r²SCAN or might become so, and the hybrid hasn't tested any other charge. The valence-band top is the perfect cell's highest level, moved by r²SCAN's step from its k-point to the true top, and the gap of 3.8 eV is HSE06's by our DFT code.", "As the Fermi level rises through the gap, the defect's charge goes from +1 to −1. (+1/−1) lies 0.67 eV above the valence-band top and 3.09 eV below the conduction-band bottom. It takes more than one electron at once, but there the charge 0 lies 0.07 eV higher, so near that a negative U isn't shown.", "Counting from the valence-band top, the study from r²SCAN's energies, in the same gap, has (0/−1) at 1.08 eV. That study's energy at a charge of 0 isn't plain r²SCAN's, whose self-interaction tends to spread a carrier. The trapped hole's energy is taken from its orbital, as calculated in the same structure without that carrier.", "At a charge of −1, it has 6 O at 2.04 Å, where Ga had 6 O at 1.96 Å. At a charge of +1, it has 5 O at 1.95 to 2.13 Å, where Ga had 6 O at 1.96 Å (of which 1 O is now 2.39 Å away), and lies 0.4 Å off the site, and one O atom has moved 1.2 Å off its site, and two O have formed a bond of 1.43 Å.", "At a charge of 0, HSE06 leaves a force of 1.1 eV/Å, net of any in the perfect cell, on an atom of a localised state that misses being stable by 0.07 eV, so that state might gain up to some tenths of an eV by relaxing. With self-interaction taken out, the study in r²SCAN traps a hole 1.08 eV from the valence-band top, at a charge of 0. Methods can differ by half an eV or more on such a carrier, even on one structure.", "No starting structure put a second hole into the first one's distortion, so a state with two may lie lower than any here, which would deepen its level or add one."]}, "run_times": {"this_property": ["Our DFT code, r²SCAN single point (12 atoms, 48 k-points): 9 s on 4 vCPUs (Intel Xeon).", "Our DFT code, HSE06 single point with band energies (12 atoms, 63 k-points, bands at 5 k-points): 86 s on 16 vCPUs (AMD EPYC).", "Our DFT code, r²SCAN single point with band energies (12 atoms, 108 k-points, bands at 4 k-points): 12 s on 4 vCPUs (Intel Xeon).", "Our DFT code, r²SCAN DFPT Γ-point phonons, permittivity and Born charges with their ground state (12 atoms, 96 k-points, further k-points of its own for the field's response): 29 s on 16 vCPUs (AMD EPYC).", "pydefect, finite-size charge corrections, 18 runs: 2 to 3 s each on 4 vCPUs (AMD EPYC), summing to 38 s.", "Its runs, timed or not, include those on the perfect crystal, and the semilocal search for the defect's structures."]}}